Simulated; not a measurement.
{"formula": "NaLiHSiB3O8", "space_group": "P2_1/c", "property": "the elastic constants, and the bulk, shear and Young's moduli", "method": {"name": "small strains, starting from the crystal as relaxed in MS2", "program": "VASP 6.6.1", "run_in": "MS2", "as_run": ["VASP strained the relaxed crystal, in MS2."], "in_general": "The cell is strained slightly along each independent direction, its atoms are relaxed, and the elastic constants are read from the stresses, in the ground state's own method and magnetic order. The moduli are Hill's means for a dense polycrystal at 0 K. They say how a perfect crystal gives at first, and nothing of when it yields or breaks. Our DFT code, VASP or ABINIT gives the forces and stresses, and our own scripts fit the constants to them. Outside our DFT code they also relax the atoms, and they correct VASP's stress for its cutoff."}, "notes": ["VASP strained the relaxed crystal, in MS2."], "structure": {"cell": {"a": 6.739, "b": 13.832, "c": 7.663, "beta": 124.19}, "sites": [["Na", "4e", 0.0251, 0.0078, 0.2435], ["Li", "4e", 0.4587, 0.199, 0.1274], ["H", "4e", 0.3101, 0.6134, 0.0562], ["Si", "4e", 0.0425, 0.7477, 0.7083], ["B", "4e", 0.2337, 0.1518, 0.6844], ["B", "4e", 0.3177, 0.6506, 0.5838], ["B", "4e", 0.4642, 0.0064, 0.7156], ["O", "4e", 0.0299, 0.1534, 0.7086], ["O", "4e", 0.1229, 0.658, 0.3602], ["O", "4e", 0.1881, 0.2224, 0.5218], ["O", "4e", 0.2478, 0.0519, 0.6185], ["O", "4e", 0.2751, 0.7164, 0.71], ["O", "4e", 0.3175, 0.5474, 0.6456], ["O", "4e", 0.4544, 0.1739, 0.8829], ["O", "4e", 0.4681, 0.5905, 0.1688]], "relaxed_in": "MS2", "starting_structure": "a measured one from the Crystallography Open Database"}, "values": {"bulk_modulus_in_GPa": 58, "shear_modulus_in_GPa": 38, "Young's_modulus_in_GPa": 93}, "notes_on_the_results": {"notes": ["Elastic constants in GPa (atoms relaxed under strains of about 1%, x along a and y in the plane of a and b): C₁₁ = 126, C₁₂ = 30.0, C₁₃ = 11.3, C₂₂ = 111, C₂₃ = 42.4, C₃₃ = 131, C₄₄ = 34.8, C₅₅ = 44.3, C₆₆ = 30.2, C₁₅ = 7.1, C₂₅ = 4.0, C₃₅ = 18.6, C₄₆ = 12.6.", "A polycrystal, by Hill's mean: bulk modulus 58.2 GPa, shear modulus 37.9 GPa, Young's modulus 93.4 GPa, Poisson's ratio 0.23."]}, "run_times": {"this_calculation": ["The learned potential PET-OMat, finite-difference Hessian to precondition DFT's relaxation, 9 runs (60 atoms): 19 to 50 s each on 4 vCPUs, summing to 5.5 min.", "VASP, MS2 relaxation in a fixed cell for the elastic constants, 9 runs (60 atoms, 40 k-points): from 32 min to 98 min (both of those: 8 steps) on 32 vCPUs, summing to 9.3 h.", "Together these used 299 vCPU-hours."]}}